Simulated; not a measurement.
{"conductor": "W (bcc)", "space_group": "Im-3m (229)", "shape": "a free-standing (110) film", "atoms_in_the_bare_cut's_repeat": "W22", "nominal_thickness_nm_at_r²SCAN's_lattice": 4.94, "series": ["The (110) films of W (bcc)"], "about": "The ballistic conductance counts the channels that are open along the current, with the atoms at rest. It's the most that this perfect periodic structure could pass, with ideal contacts, and isn't a resistivity: a real line conducts far less once it's longer than a mean free path, and roughness can scatter its surface's states most.", "method": "Plane-wave PAW DFT in VASP, in r²SCAN, PBEsol, RPBE and PBEsol+SOC, at 450 eV, with the datasets W_sv, about 15 Å of vacuum and no dipole correction. The structure is r²SCAN's, and in PBEsol and RPBE it's scaled evenly to that method's own bulk volume, without being relaxed again. PBEsol+SOC adds spin–orbit coupling to PBEsol's converged potential, without further self-consistency. The self-consistent run, which gives the work function, has a Gaussian smearing of 0.06 eV, and k-points that span 60 Å or more. In its fixed potential we took the bands and their slopes at 330 k-points in r²SCAN. Our own script then continued each level linearly across its cell of that mesh, found the chemical potential at 300 K, and averaged the number of open channels over the electrons' energies. The bulk's values are calculated likewise, along the same direction. The nominal thickness is that of a layer that holds the conductor's atoms at the bulk's mean volume for an atom. The excess energy is at 0 K, over as much of the bulk crystal as its atoms make. 1 fΩ m² is 10⁻¹⁵ Ω m², and one quantum is 77.5 µS.", "structure_found_by": "It's a flat cut through the crystal. It keeps r²SCAN's bulk lattice along its plane, in the shortest repeat. PBEsol relaxed all its atoms, both as cut and from a shaken start with no symmetry. The shaken one ended no lower, to within 7 meV, so r²SCAN then relaxed the other. Longer repeats and other packings weren't searched, so it needn't be the lowest form, and a real film might reconstruct or break up. r²SCAN's relaxation has 0.1 eV of smearing, and k-points that span 40 Å or more. With those it also tried a start with parallel moments and one with mixed signs. No moment of 0.1 μB stayed that lowers the cell by 3 meV, so the final runs start with no spin.", "tests": "Our sums gave free electrons' exact conductance within 1% in one, two and three dimensions, but they can miscount at a node or a small gap, usually upwards, unless the mesh there is very fine. Several metals' bulk conductances are within about 1% of those that a second code, our DFT code, gave by another method, and CoSi's and CuAl2's within 3%. A finer mesh moved most tested bulks' by at most about 1%. In seven films, of Cu, Ru, Mo, NiAl, MoP, CoSi and NbAs, a cutoff of 600 eV, 5 Å more vacuum, denser k-points or a finer mesh for the bands moved r²SCAN's conductance by at most 1.1%, its excess energy by 0.4% and its work function by 0.03 eV (0.7%). ", "lab_check": "The conductance hasn't been checked against measurements. The work functions missed our check, on 24 clean faces of ten elements, in films of 1.5 nm or more, against Derry, Kern and Worth's recommended values (as arXiv:1902.07811 quotes them). On average r²SCAN's were 0.28 eV (5.9%) off, PBEsol's 0.20 eV (4.2%) and RPBE's 0.41 eV (8.7%), mostly too low, where our mark was 5%. Their changes between faces were 38 to 43% off, against a mark of 35%, though about 89% had the right sign.", "results": {"r²SCAN": {"ballistic_conductance_along": {"[1-1-1]": {"in_quanta_of_2e2_over_h_per_nm_of_width": 55.4, "per_area_of_the_cross_section_per_fOhm_m2": 0.87, "the_bulk's_per_fOhm_m2": 0.834, "over_the_bulk's": 1.04, "quanta_with_the_chemical_potential_shifted_by_eV": {"-0.2": 52.6, "-0.1": 53.4, "+0.1": 60.0, "+0.2": 65.7}, "conductivity_over_the_bulk's_if_all_states_had_one_lifetime": 0.944}, "[001]": {"in_quanta_of_2e2_over_h_per_nm_of_width": 58.3, "per_area_of_the_cross_section_per_fOhm_m2": 0.915, "the_bulk's_per_fOhm_m2": 0.875, "over_the_bulk's": 1.05, "quanta_with_the_chemical_potential_shifted_by_eV": {"-0.2": 56.1, "-0.1": 56.4, "+0.1": 63.0, "+0.2": 68.2}, "conductivity_over_the_bulk's_if_all_states_had_one_lifetime": 0.968}}, "density_of_states_at_the_chemical_potential_per_eV_and_atom_of_the_conductor": 0.42, "the_bulk's_density_of_states": 0.37, "work_function_eV": 4.86, "excess_energy_eV_per_atom": 0.143, "excess_energy_per_nominal_surface_J_m2": 3.54}, "PBEsol": {"lengths_scaled_by": 0.9949, "ballistic_conductance_along": {"[1-1-1]": {"in_quanta_of_2e2_over_h_per_nm_of_width": 62.3, "per_area_of_the_cross_section_per_fOhm_m2": 0.983, "the_bulk's_per_fOhm_m2": 0.953, "over_the_bulk's": 1.03, "quanta_with_the_chemical_potential_shifted_by_eV": {"-0.2": 56.9, "-0.1": 58.4, "+0.1": 67.9, "+0.2": 74.2}, "conductivity_over_the_bulk's_if_all_states_had_one_lifetime": 0.933}, "[001]": {"in_quanta_of_2e2_over_h_per_nm_of_width": 64.8, "per_area_of_the_cross_section_per_fOhm_m2": 1.02, "the_bulk's_per_fOhm_m2": 0.989, "over_the_bulk's": 1.03, "quanta_with_the_chemical_potential_shifted_by_eV": {"-0.2": 60.1, "-0.1": 61.5, "+0.1": 69.9, "+0.2": 75.6}, "conductivity_over_the_bulk's_if_all_states_had_one_lifetime": 0.948}}, "density_of_states_at_the_chemical_potential_per_eV_and_atom_of_the_conductor": 0.504, "the_bulk's_density_of_states": 0.442, "work_function_eV": 4.89, "excess_energy_eV_per_atom": 0.143, "excess_energy_per_nominal_surface_J_m2": 3.58}, "RPBE": {"lengths_scaled_by": 1.008, "ballistic_conductance_along": {"[1-1-1]": {"in_quanta_of_2e2_over_h_per_nm_of_width": 57.1, "per_area_of_the_cross_section_per_fOhm_m2": 0.89, "the_bulk's_per_fOhm_m2": 0.862, "over_the_bulk's": 1.03, "quanta_with_the_chemical_potential_shifted_by_eV": {"-0.2": 54.0, "-0.1": 54.2, "+0.1": 62.8, "+0.2": 69.5}, "conductivity_over_the_bulk's_if_all_states_had_one_lifetime": 0.932}, "[001]": {"in_quanta_of_2e2_over_h_per_nm_of_width": 60.0, "per_area_of_the_cross_section_per_fOhm_m2": 0.934, "the_bulk's_per_fOhm_m2": 0.901, "over_the_bulk's": 1.04, "quanta_with_the_chemical_potential_shifted_by_eV": {"-0.2": 56.9, "-0.1": 56.7, "+0.1": 65.7, "+0.2": 72.0}, "conductivity_over_the_bulk's_if_all_states_had_one_lifetime": 0.952}}, "density_of_states_at_the_chemical_potential_per_eV_and_atom_of_the_conductor": 0.494, "the_bulk's_density_of_states": 0.428, "work_function_eV": 4.66, "excess_energy_eV_per_atom": 0.128, "excess_energy_per_nominal_surface_J_m2": 3.11}, "PBEsol+SOC": {"lengths_scaled_by": 0.9949, "ballistic_conductance_along": {"[1-1-1]": {"in_quanta_of_2e2_over_h_per_nm_of_width": 56.9, "per_area_of_the_cross_section_per_fOhm_m2": 0.897, "the_bulk's_per_fOhm_m2": 0.869, "over_the_bulk's": 1.03, "quanta_with_the_chemical_potential_shifted_by_eV": {"-0.2": 53.1, "-0.1": 54.4, "+0.1": 60.5, "+0.2": 66.1}, "conductivity_over_the_bulk's_if_all_states_had_one_lifetime": 0.926}, "[001]": {"in_quanta_of_2e2_over_h_per_nm_of_width": 59.2, "per_area_of_the_cross_section_per_fOhm_m2": 0.934, "the_bulk's_per_fOhm_m2": 0.89, "over_the_bulk's": 1.05, "quanta_with_the_chemical_potential_shifted_by_eV": {"-0.2": 56.0, "-0.1": 57.2, "+0.1": 62.2, "+0.2": 67.1}, "conductivity_over_the_bulk's_if_all_states_had_one_lifetime": 0.954}}, "density_of_states_at_the_chemical_potential_per_eV_and_atom_of_the_conductor": 0.477, "the_bulk's_density_of_states": 0.411}}, "agreement_on_the_conductance_per_area": {"[1-1-1]": {"range_across_methods_as_percent_of_their_mean": 12, "it_is": "within 3% of the bulk's in at least one method"}, "[001]": {"range_across_methods_as_percent_of_their_mean": 11, "it_is": "within 3% of the bulk's in at least one method"}}, "inside_the_film": {"about": "In r²SCAN. The shares of the conductance along [1-1-1] weigh each state by its projections on the atoms' spheres, which favour d orbitals.", "layers": 22, "spacings_of_the_top_layers_in_the_bulk_and_here_A": [[2.244, 2.161], [2.244, 2.253], [2.244, 2.243]], "percent_of_the_conductance_by_layer_from_the_top": [["W", 8.6], ["W", 4.1], ["W", 4.4], ["W", 4.0], ["W", 4.0], ["W", 4.0], ["W", 4.1], ["W", 4.2], ["W", 4.2], ["W", 4.2], ["W", 4.2], ["W", 4.2], ["W", 4.2], ["W", 4.2], ["W", 4.2], ["W", 4.1], ["W", 4.0], ["W", 4.0], ["W", 4.0], ["W", 4.4], ["W", 4.1], ["W", 8.6]], "surface_states": {"about": "States with over three quarters of their weight within 5 Å of the outermost atoms. We haven't tested which of them are topological.", "percent_of_the_conductance": 13, "percent_of_the_atoms_that_lie_there": 27}}, "structure_in_r²SCAN": {"repeat_A": [[2.7477, 0.0, 0.0], [-0.9159, 2.5906, 0.0]], "currents'_directions": {"[1-1-1]": [1.0, 0.0, 0.0], "[001]": [0.577, 0.816, 0.0]}, "atoms_A": [["W", 0.916, 1.295, 7.571], ["W", 0.0, 0.0, 9.732], ["W", 0.916, 1.295, 11.986], ["W", 0.0, 0.0, 14.228], ["W", 0.916, 1.295, 16.473], ["W", 0.0, 0.0, 18.715], ["W", 0.916, 1.295, 20.959], ["W", 0.0, 0.0, 23.202], ["W", 0.916, 1.295, 25.443], ["W", 0.0, 0.0, 27.686], ["W", 0.916, 1.295, 29.929], ["W", 0.0, 0.0, 32.171], ["W", 0.916, 1.295, 34.414], ["W", 0.0, 0.0, 36.657], ["W", 0.916, 1.295, 38.898], ["W", 0.0, 0.0, 41.141], ["W", 0.916, 1.295, 43.385], ["W", 0.0, 0.0, 45.627], ["W", 0.916, 1.295, 47.872], ["W", 0.0, 0.0, 50.114], ["W", 0.916, 1.295, 52.368], ["W", 0.0, 0.0, 54.529]]}, "run_times": ["r²SCAN relaxation of a bulk crystal, in VASP, 2 runs (1 atoms): 13 to 32 s each on 16 vCPUs (AMD EPYC, Intel Xeon).", "r²SCAN bands of a bulk crystal, in VASP (1 atoms): 272 s on 16 vCPUs (AMD EPYC).", "PBEsol relaxation of a bulk crystal, in VASP, 2 runs (1 atoms): 5 to 12 s each on 16 vCPUs (AMD EPYC).", "PBEsol bands of a bulk crystal, in VASP (1 atoms): 67 s on 16 vCPUs (Intel Xeon).", "RPBE relaxation of a bulk crystal, in VASP, 2 runs (1 atoms): 11 to 16 s each on 16 vCPUs (AMD EPYC, Intel Xeon).", "RPBE bands of a bulk crystal, in VASP (1 atoms): 48 s on 16 vCPUs (Intel Xeon).", "PBEsol bands with spin–orbit coupling of a bulk crystal, in VASP (1 atoms): 193 s on 16 vCPUs (Intel Xeon).", "PBEsol relaxation of a film, in VASP, 2 runs (22 atoms): 4,311 to 9,357 s each on 16 vCPUs (AMD EPYC).", "r²SCAN relaxation of a film, in VASP (22 atoms): 15,208 s on 16 vCPUs (AMD EPYC).", "r²SCAN single point of a film, in VASP (22 atoms): 21,999 s on 16 vCPUs (AMD EPYC).", "single point or bands in VASP, with no result as it passed its time limit: 43,204 s on 16 vCPUs (AMD EPYC).", "single point or bands in VASP, with no result as it stopped with an error: 19,577 s on 32 vCPUs (AMD EPYC).", "r²SCAN single point of a film, in VASP (22 atoms): 13,925 s on 32 vCPUs (Intel Xeon).", "r²SCAN bands of a film, in VASP (22 atoms): 16,988 s on 16 vCPUs (AMD EPYC).", "r²SCAN single point of a bulk crystal, in VASP (1 atoms): 51 s on 16 vCPUs (Intel Xeon).", "PBEsol bands of a film, in VASP (22 atoms): 8,719 s on 16 vCPUs (AMD EPYC).", "PBEsol single point of a bulk crystal, in VASP (1 atoms): 38 s on 16 vCPUs (Intel Xeon).", "RPBE bands of a film, in VASP (22 atoms): 6,936 s on 16 vCPUs (AMD EPYC).", "RPBE single point of a bulk crystal, in VASP (1 atoms): 40 s on 16 vCPUs (Intel Xeon).", "PBEsol bands with spin–orbit coupling of a film, in VASP (22 atoms): 23,347 s on 16 vCPUs (AMD EPYC)."]}